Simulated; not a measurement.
{"formula": "C10H12N2O5", "space_group": "P2_1", "property": "Bader charges", "method": {"name": "r²SCAN+rVV10, with Bader's analysis of the density", "program": "our DFT code", "known_error": "In our tests on over 100 crystals, our DFT code's and VASP's mean charges of an element differed by 0.01 e in the median, and by about 0.3 e at most, in perchlorates, where our DFT code's match a calculation with all the electrons."}, "notes": ["Sites are numbered by element in the order of the structure's list, and are given only where an element's atoms differ by 0.05 e or more.", "A Bader charge is not an oxidation state: in a salt it's usually smaller, and in an alloy it also counts how the atoms share the space.", "Our own script averages the atoms' charges, and gives any maximum of the density on a bond between two like atoms of a non-metal or metalloid to those atoms.", "The remaining notes are on the crystal's structure and ground state.", "In a crystal of molecules, the gap in r²SCAN+rVV10 was typically 35 to 45% narrower than by G₀W₀ in our tests."], "structure": {"cell": {"a": 8.416, "b": 7.417, "c": 8.69, "beta": 115}, "sites": [["C", "2a", 0.0499, 0, 0.2478], ["C", "2a", 0.0727, 0.2459, 0.4801], ["C", "2a", 0.089, 0.7195, 0.6702], ["C", "2a", 0.1948, 0.5908, 0.2627], ["C", "2a", 0.2148, 0.1433, 0.5075], ["C", "2a", 0.2322, 0.7812, 0.2281], ["C", "2a", 0.3303, 0.8076, 0.1149], ["C", "2a", 0.3386, 0.897, 0.3869], ["C", "2a", 0.3323, 0.1501, 0.0854], ["C", "2a", 0.4303, 0.9832, 0.1797], ["H", "2a", 0.0794, 0.3478, 0.5713], ["H", "2a", 0.122, 0.5926, 0.3412], ["H", "2a", 0.1171, 0.5211, 0.1438], ["H", "2a", 0.2051, 0.1648, 0.0899], ["H", "2a", 0.2366, 0.8166, -0.0179], ["H", "2a", 0.3162, 0.5167, 0.3306], ["H", "2a", 0.3389, 0.1518, 0.619], ["H", "2a", 0.3084, 0.134, 0.9519], ["H", "2a", 0.3967, 0.8242, 0.5073], ["H", "2a", 0.3982, 0.5518, 0.1094], ["H", "2a", 0.443, 0.4773, 0.8275], ["H", "2a", 0.4473, 0.7905, 0.8155], ["O", "2a", 0.0618, 0.8739, 0.1446], ["O", "2a", 0.2229, 0.809, 0.6967], ["O", "2a", 0.4276, 0.3095, 0.1554], ["O", "2a", 0.454, 0.6703, 0.1403], ["O", "2a", 0.4707, 0.9866, 0.3596], ["N", "2a", 0.0932, 0.5893, 0.7869], ["N", "2a", 0.2025, 0.0188, 0.3878]], "relaxed_in": "r²SCAN+rVV10", "starting_structure": "a measured one from the Crystallography Open Database"}, "values": {"mean_charges_e": {"C": 0.64, "H": 0.17, "O": -1.17, "N": -1.32}, "charges_of_unlike_sites_e": {"C1": 1.86, "C2": 0.01, "C3": 1.39, "C4": -0.02, "C5": 0.4, "C6": 0.39, "C7": 0.57, "C8": 0.87, "C9": 0.54, "C10": 0.44, "H1": 0.08, "H2": 0.03, "H3": 0.05, "H4": 0.02, "H5": 0.08, "H6": 0.08, "H7": 0.19, "H8": 0.05, "H9": 0.13, "H10": 0.63, "H11": 0.07, "H12": 0.63, "O1": -1.12, "O2": -1.25, "O3": -1.2, "O4": -1.18, "O5": -1.1, "N1": -1.29, "N2": -1.35}, "mean_basin_volumes_Å3": {"C": 7.4, "H": 5.5, "O": 15.3, "N": 13.6}}, "ground_state": {"method": "r²SCAN+rVV10", "program": "our DFT code", "energy_above_hull_meV_per_atom": 240, "magnetic_order": "none"}, "run_times": {"this_property": ["Our DFT code, r²SCAN+rVV10 single point with Bader charges (58 atoms, 100 k-points): 21 s on 16 vCPUs (AMD EPYC)."]}}